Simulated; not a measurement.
{"formula": "LaOs2Si2", "space_group": "I4/mmm", "property": "electron–phonon coupling and superconductivity", "method": {"name": "Harmonic phonons and their coupling to the electrons by linear response in PBEsol, with spin–orbit coupling, and then the isotropic Eliashberg equations, with an assumed μ* of 0.13, the conventional value (arXiv:cond-mat/9604124), which we take at the phonons' root mean square energy", "program": "dft", "known_error": "In our tests on 11 heavy superconductors it gave 0.4 to 3.4 times the measured transition temperatures, and typically 0.8 times."}, "notes": ["The mesh of phonons stands for a supercell 12 Å wide. The electrons' smearing of 0.4 eV, with which the phonons were calculated, can hide a weak charge-density wave. For the sums over the Fermi surface, the phonons and their coupling were interpolated onto a much denser mesh.", "A transition temperature of zero means that none was found down to 0.1 K.", "It's in PBEsol since we don't run r²SCAN's linear response with spin–orbit coupling."], "caution": "Some of these results are doubtful; see the notes after them.", "structure": {"cell": {"a": 4.234, "c": 10.019}, "sites": [["La", "2a", 0, 0, 0], ["Os", "4d", 0, 0.5, 0.25], ["Si", "4e", 0, 0, 0.3612]], "relaxed_in": "r²SCAN", "starting_structure": "a calculated one from the Materials Project"}, "values": {"electron_phonon_coupling_lambda": 0.29, "lambda_by_the_element_that_moves": {"La": 0.08, "Os": 0.15, "Si": 0.06}, "three_lowest_branches_share_of_lambda_percent": 33, "most_strongly_coupled_share_of_the_zone_that_gives_half_of_lambda_percent": 44, "superconducting_temperature_K": 0.0, "superconducting_temperature_at_other_mu_star_K": {"0.10": 0, "0.16": 0}, "superconducting_temperature_anisotropic_K": 0.0, "sommerfeld_coefficient_with_phonon_enhancement_mJ_per_K2_per_mol_of_formula_units": 7.3, "states_of_both_spins_at_fermi_level_per_eV_per_atom": 0.48, "plasma_energy_eV": 4.1, "root_mean_square_fermi_speed_1e6_m_per_s": 0.48, "coupling_weighted_logarithmic_mean_phonon_energy_meV": 17, "coupling_weighted_root_mean_square_phonon_energy_meV": 23, "lambda_times_mean_square_phonon_energy_meV2": 160, "phonon_energy_below_which_half_of_lambda_lies_meV": 15, "highest_phonon_energy_meV": 50}, "ground_state": {"method": "r²SCAN", "program": "dft", "energy_above_hull_meV_per_atom": 0, "magnetic_order": "none"}, "notes_on_the_results": {"notes": ["The values aren't for the structure given, but for the one to which it relaxes again in PBEsol without spin–orbit coupling, where its volume is 2.7% smaller.", "With an eighth of the points on the mesh for the Fermi surface, λ comes out within 1%. The full mesh's density of states is within 3% of the converged one. The phonons' own mesh wasn't refined. At q = (0.5, 0, 0.5) in the reciprocal axes of the cell that is given, where a distortion would double the primitive cell, the phonons are merely interpolated, so an instability there could be missed."]}, "run_times": {"this_property": ["PBEsol single point, 2 runs (5 atoms): 3 s (128 k-points) and 8 s (972 k-points) on 4 vCPUs (Intel Xeon).", "PBEsol relaxation (5 atoms, 400 k-points, 6 steps): 9 s on 4 vCPUs (Intel Xeon).", "PBEsol+SOC DFPT electron–phonon coupling with its ground state, Boltzmann resistivity and Eliashberg equations (5 atoms, 432 k-points, 16-point q-mesh, 8,192-point fine k- and q-mesh): 1.8 h on 60 vCPUs (Intel Xeon).", "Together these used 108 vCPU-hours."]}}